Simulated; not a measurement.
{"formula": "AgInSe2", "space_group": "I-42d", "property": "Pockels effect", "method": {"name": "r²SCAN perturbation theory for χ⁽²⁾, the Raman tensors and the Born charges, and r²SCAN+rVV10 finite displacements for the vibrations at Γ, in a clamped cell at 0 K and at low optical frequency", "program": "The DFT code, with our own scripts for combining those by Veithen, Gonze and Ghosez's formula", "known_error": "The error of these figures isn't known, since our tests against measurement counted no such run."}, "notes": ["The remaining notes are on the crystal's structure and ground state.", "r²SCAN+rVV10 puts Cu's and Ag's filled d levels too high, so such a compound's gap is typically 0.6 to 1.1 eV too narrow, and can close."], "caution": "Some of these results are doubtful; see the notes after them.", "structure": {"cell": {"a": 6.124, "c": 11.774}, "sites": [["Ag", "4a", 0, 0, 0], ["In", "4b", 0, 0, 0.5], ["Se", "8d", 0.2556, 0.25, 0.125]], "relaxed_in": "r²SCAN+rVV10", "starting_structure": "a measured one from the Crystallography Open Database"}, "values": {"largest_r_pm_per_V": null, "largest_n3r_pm_per_V": null, "largest_n3r_over_the_permittivity_along_the_field_pm_per_V": null}, "ground_state": {"method": "r²SCAN+rVV10", "program": "dft", "energy_above_hull_meV_per_atom": 0, "magnetic_order": "none"}, "notes_on_the_results": {"notes": ["This run failed a check, so its figures are only in these notes, as calculated, and aren't given as values. In r²SCAN+rVV10 the least direct gap is only 0.36 eV, which is too small for us to rely on a response of third order. The program's own bound on the numerical error of its third-order response, in r²SCAN, stayed over a quarter of the largest entry on the meshes that were tried. The response to a field didn't converge with the k-points. The DFT code puts the error of ε∞ at 2.3.", "The electrons' response keeps r²SCAN's own gap, which is about 0.4 eV on its k-mesh, though a mesh can miss the band edges. The cell is clamped, as above its acoustic resonances, so the part that a piezoelectric strain adds is left out.", "r in pm/V, with its electrons' and its ions' parts in brackets, and x, y and z along a, b and c: r₄₁ = −4.79 (−3.59, −1.20), r₆₃ = −4.69 (−3.45, −1.23), and symmetry gives the rest.", "The largest coefficient for any polarisation of the light and direction of the field is 5.49 pm/V, for light polarised at θ = 54° from z and φ = 45° from x, and a field at θ = 56° from z and φ = 45° from x. The clamped permittivity along that field is 11.4.", "Of that coefficient, taken as positive, the electrons give +4.09 pm/V and the ions +1.40. The ions' largest parts come from the vibrations at 146 cm⁻¹ (+0.80 pm/V, with its kinetic energy 67% on Se and 25% on Ag), 155 cm⁻¹ (+0.76 pm/V, with 69% on Se and 28% on Ag) and 113 cm⁻¹ (+0.31 pm/V, with 57% on Ag, 28% on In and 15% on Se).", "The electrons' refractive index n at low frequency is 2.865 for light polarised across c and 2.813 along it. A field E changes the refractive index n by −n³rE/2.", "The product n³r reaches 127 pm/V, for about the same light and field as r.", "The ratio of n³r to the clamped permittivity along the field reaches 11.2 pm/V, for about the same light and field as r.", "The k-points, the basis and the real-space grids leave an error of up to about 326% of the largest entry of χ⁽²⁾ or of the Raman tensors. That is the program's own bound, whose part from the k-points was 2 to 25 times the true error in our tests."]}, "run_times": {"this_property": ["r²SCAN DFPT Raman tensors and χ⁽²⁾ with their ground state, 2 runs (8 atoms): 30 min (5×5×5 k-mesh, 640-point k-mesh for the field's response in a reduced basis) and 46 min (4×4×4 k-mesh, 288-point k-mesh for the field's response in a reduced basis) on 16 vCPUs (AMD EPYC).", "r²SCAN+rVV10 finite-difference Γ-point phonons with their ground state (8 atoms, 200 k-points): 2.4 min on 16 vCPUs (AMD EPYC).", "r²SCAN DFPT permittivity and Born charges with their ground state (8 atoms, 200 k-points, 800-point k-mesh for the field's response in a reduced basis): 5.4 min on 16 vCPUs (Intel Xeon).", "r²SCAN DFPT permittivity and Born charges with their ground state (8 atoms, 800 k-points, 1,920-point k-mesh for the field's response in a reduced basis): 10 min on 32 vCPUs (Intel Xeon).", "Together these used 28 vCPU-hours."]}}